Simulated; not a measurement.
{"formula": "SmAu2In", "space_group": "Fm-3m", "property": "optical response and colour of a metal", "method": {"name": "r²SCAN", "program": "our DFT code", "known_error": "In our tests on 21 metals, its reflectance near 633 nm missed the measured one by 4 percentage points in the median, but by 19 to 28 in copper, TiN and AuAl₂, and in an earlier test by 38 in VN."}, "notes": ["The spectrum is that of independent particles, without local fields or spin–orbit coupling. The free electrons' damping isn't calculated, but taken as 0.1 eV. The transitions between bands are smeared by 0.1 eV, and their lifetimes, which would smooth peaks and dips, are left out.", "A reflectance is a flat surface's at normal incidence, and the colour is that of its mirror reflection in daylight. They and ε are means over polarisations. The film is free-standing and has that mean ε, and the sunlight is AM1.5G. The sphere is far smaller than the wavelength, and a value for a range is a mean over photon energy.", "r²SCAN puts the filled d bands of Au too high, so any transitions from them begin too low, in a true metal by some tenths of an eV. The 4f electrons of Sm are held in the core, so every transition from or to them is missing.", "The lowest plasmon is taken as the first energy at which ε₁ rises through zero with an ε₂ under 2, or under 5 if that zero is sharp. The strongest peak of energy loss can lie far higher. Over 8 eV ε₁ often grazes zero, so the plasmon can be many eV wide, and another zero could have counted. Its energy hasn't been tested against measurement.", "The remaining notes are on the crystal's structure and ground state.", "Sm is calculated as trivalent, with its 4f electrons held in the core, so their moment and levels are left out. Its PAW file is pslibrary's, regenerated with an added f projector that was set by agreement with VASP.", "The ground state's values with spin–orbit coupling are our DFT code's without it, plus the changes that VASP finds in r²SCAN, since our DFT code can't add it with our PAW files that hold 4f electrons in the core."], "values": {"unscreened_plasma_energy_of_free_electrons_eV": 6.04, "lowest_plasmon_eV": 12.2, "interband_onset_eV": null, "reflectance_percent": {"450 nm": 45, "550 nm": 72, "633 nm": 78, "650 nm": 79}, "permittivity_at_633_nm": {"ε1": -17, "ε2": 11}, "interband_ε2": {"0.5 eV": 34, "0.75 eV": 56, "1 eV": 46, "1.25 eV": 38, "1.5 eV": 32, "2 eV": 10, "3 eV": 7.2, "5 eV": 6.5}, "plasmonic_quality_−ε1/ε2_at_633_nm": 1.5, "colour_CIELAB": {"L*": 88, "a*": -3, "b*": 22, "C*": 23}, "sunlight_absorbed_by_an_opaque_piece_percent": 30, "daylight_through_a_10_nm_film_percent": 39, "absorption_of_a_small_sphere_in_water_um2_per_um3": {"400 to 700 nm": 27, "700 to 1350 nm": 3.0}, "mean_interband_ε2_from_800_to_2500_nm": 44}, "structure": {"cell": {"a": 7.026}, "sites": [["Sm", "4a", 0, 0, 0], ["Au", "8c", 0.25, 0.25, 0.25], ["In", "4b", 0.5, 0.5, 0.5]], "relaxed_in": "r²SCAN", "starting_structure": "a measured one from the Crystallography Open Database"}, "ground_state": {"method": "r²SCAN", "program": "our DFT code", "energy_above_hull_meV_per_atom": 0, "magnetic_order_without_4f_moments": "none"}, "notes_on_the_results": {"notes": ["The mean ε₁ first rises through zero at 3.29 eV, but with an ε₂ of 8.1 that is too damped to count as a plasmon. The lowest zero that is sharp, or has little loss, is the plasmon at 12.20 eV.", "Up to 8 eV, the mean ε₂ of the transitions between bands has local peaks of 56 at 0.8 eV and 9.9 at 4.4 eV. It is already over 1 at 0.3 eV, the lowest energy that is looked at, so no onset is given. A clear window, in which it stays under 1 just above the plasmon, is looked for only where the plasmon lies under 5 eV.", "Between 0.5 and 5 eV, a small sphere of it in water absorbs with its most prominent peak at 2.62 eV, where its cross-section for each volume is 47 μm² per μm³ and ε is −3.8 + 6.0i. By 5 eV that cross-section has risen further, to 76. The sphere's plasmon needs ε₁ near −3.5 and a small ε₂."]}, "run_times": {"this_property": ["Our DFT code, r²SCAN single point with independent-particle optics (4 atoms, 9×9×9 k-mesh, 31 empty bands): 87 s on 4 vCPUs (AMD EPYC)."]}}